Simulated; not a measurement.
{"what": "The passage of one Li atom through monolayer 1H-MoS₂ with no defect, at 4% biaxial tension.", "series": ["Metals through monolayer 1H-MoS₂ with no defect, at 4% biaxial tension (the metal changes)", "Li through monolayer 1H-MoS₂ with no defect, under biaxial tension (the strain changes)"], "method": "Plane-wave PAW DFT in our DFT code, with a smooth cutoff about 450 eV, Gaussian smearing of 0.01 eV, a dipole correction and a search for lower electronic states at each minimum and top. Structures, and every value that names no other method, are from r²SCAN+rVV10 on Γ alone, at its own lattice constant. The values of HSE06+rVV10, rev-vdW-DF2, RPBE are single points at those structures, and not their own minima or saddles. HSE06's rVV10 has our DFT code's own fitted damping. RPBE has no dispersion. Each value under energies includes the change that r²SCAN+rVV10 gave on a Γ-centred 3×3 k-mesh. The periodic cell is neutral, with one guest, and the sheet free-standing, with no substrate, metal film or field. Energies are static, with no zero-point or thermal terms, and with collinear spin and no spin–orbit coupling.", "search": "The learned potential PET-MAD-S 1.6 proposed the structures: it dropped the atom on up to ten spots of each face (or of one, where they're alike) and put it at 16 random places in the sheet, all within 2.5 Å of the cell's middle, and relaxed 4 ways through, of which 1 had its minima relaxed in DFT. The minima and tops given here were then relaxed in r²SCAN+rVV10, with every atom free and the cell fixed, the tops by a climbing elastic band. The atom was also dropped on any of the usual sites that those lacked in r²SCAN+rVV10 itself. The path is the lowest over all those hops, which may be joined through copies by symmetry. Hops that looked far lower than the highest weren't climbed. No path was tried on which the atom stays behind in place of one of the sheet's, so a lower route may exist. The landings and the path were chosen on the coarser k-mesh. In choosing the deepest minimum, one more within 0.15 eV of the lowest was also compared on the finer one.", "lab_check": "The barriers are unchecked, as we found no measured one for a metal's passage through a known opening. Against related measurements, mostly on supported sheets or bulk crystals, r²SCAN+rVV10 missed two of our marks. Taking a top under the free atom's energy plus 0.3 eV as passable, it gave 4 of 5 reported outcomes (3 of them inferred with DFT's help), but not the only one that was blocked, Au at bilayer silica. For K on graphene it gave a binding 46% (0.46 eV) stronger, and a height just over 7% lower, than those on graphite, against marks of 25% and 7%. It met our marks on 6 bond lengths in graphene's holes (1.2% off on average; 4 are EXAFS fits of N-doped carbon powders) and on adatoms' sites and magnetism (5 of 6 right, but not Co's site).", "known_errors": "The search can miss a lower path or minimum. A second one, with other random starts and twice the effort, moved 5 of 58 random cases' barriers by over 0.1 eV: one down by 0.4 eV (53%), and four up by 8 to 14%. Another learned potential led DFT to a barrier over 0.1 eV lower in 2 of 27 (by 4 to 5%), and to such a deeper minimum in 1 of 28 (by 7% of its binding). Cells about twice as large moved 10 barriers by 0.05 eV on average (1.5% of their mean, but 45% of the smallest), and their binding energies by up to 7%, though the cases that depend most on the k-mesh weren't among them. In 4 cases VASP, on the same structures, differed by up to 0.02 eV in the barrier (at most 8%) and up to 0.13 eV in the binding energy (29% of that one).", "definitions": "A minimum counts if the guest has pulled none of the sheet's atoms from its place, or else only where no other was found. A landing is the lowest such one that an atom dropped from that side relaxed into, which can lie within the sheet, or at which the proposed paths stopped at over 2.1 Å from the middle on that side, if the way from there has the same top. A barrier is the path's top over that landing, so it leaves out the energy to get away again afterwards. The binding energy is the free atom's and the empty sheet's, less that of the deepest minimum that counts, which needn't lie on the path. A height is over the sheet's middle plane, as that lies about the atom. The solid metal is bcc Li.", "empty_sheet": {"cell": "Mo27S54", "unstrained_lattice_constant_A": 3.172, "faces_are_alike": true, "widest_straight_channel_radius_to_the_nuclei_A": 1.9, "cell_moment_muB": {"r²SCAN+rVV10": 0.0, "HSE06+rVV10": 0.0, "rev-vdW-DF2": 0.0, "RPBE": 0.0}, "highest_filled_and_lowest_empty_level_from_the_upper_vacuum_eV": {"r²SCAN+rVV10": [-5.91, -5.02], "HSE06+rVV10": [-6.21, -4.96]}}, "free_atom_moment_muB": {"r²SCAN+rVV10": 1.0, "HSE06+rVV10": 1.0, "rev-vdW-DF2": 1.0, "RPBE": 1.0}, "outcome": "In r²SCAN+rVV10 the cell's moment is 1 μB at the upper landing and 3 at the top, so the barrier assumes that the spin changes freely on the way.", "energies": {"barrier_from_above_eV": {"r²SCAN+rVV10": 3.43, "HSE06+rVV10": 3.07, "rev-vdW-DF2": 3.64, "RPBE": 3.54}, "binding_energy_eV": {"r²SCAN+rVV10": 2.53, "HSE06+rVV10": 2.63, "rev-vdW-DF2": 2.31, "RPBE": 2.01}, "top_over_the_free_atom_eV": {"r²SCAN+rVV10": 0.9, "HSE06+rVV10": 0.44, "rev-vdW-DF2": 1.32, "RPBE": 1.53}, "deepest_minimum_over_the_solid_metal_eV": {"r²SCAN+rVV10": -0.91}, "top_over_the_solid_metal_eV": {"r²SCAN+rVV10": 2.52}}, "agreement": {"barrier_from_above": "The 4 functionals span 0.57 eV (17% of r²SCAN+rVV10's value), and agree on the sign.", "binding_energy": "The 4 functionals span 0.62 eV (25% of r²SCAN+rVV10's value), and agree on the sign.", "top_over_the_free_atom": "The 4 functionals span 1.09 eV (121% of r²SCAN+rVV10's value), and agree on the sign."}, "rates": {"about": "log₁₀ of the passages a second of an atom at the upper landing, by Arrhenius's law with an assumed, and not calculated, attempt frequency of 10¹³ per second. It leaves out getting away on the far side, and the atom's leaving by easier ways.", "at_100_C": {"r²SCAN+rVV10": -33.3, "HSE06+rVV10": -28.5, "rev-vdW-DF2": -36.2, "RPBE": -34.8, "spread_in_decades": 7.7}, "at_400_C": {"r²SCAN+rVV10": -12.7, "HSE06+rVV10": -10.0, "rev-vdW-DF2": -14.3, "RPBE": -13.5, "spread_in_decades": 4.3}}, "landing_from_above": {"height_A": 2.96, "nearest_neighbours_A": {"S": [2.41, 2.41, 2.42], "Mo": [2.97]}, "guest_hirshfeld_moment_muB": 0.0, "guest_bader_charge_e": 0.91, "largest_move_of_a_sheet_atom_A": 0.02, "cell_moment_muB": {"r²SCAN+rVV10": 1.0, "HSE06+rVV10": 1.0, "rev-vdW-DF2": 1.0, "RPBE": 1.0}, "about_the_moments": "On the finer k-mesh r²SCAN+rVV10 gives the cell 0.56 μB, so these moments, and the splitting of any levels, come partly from the coarser one.", "highest_filled_and_lowest_empty_level_from_the_upper_vacuum_eV": {"r²SCAN+rVV10": [-4.68, -4.57], "HSE06+rVV10": [-4.86, -4.53]}}, "top_of_the_path": {"height_A": 0.25, "nearest_neighbours_A": {"Mo": [2.26, 2.26, 2.26], "S": [2.29, 2.29, 2.29]}, "guest_hirshfeld_moment_muB": 0.07, "guest_bader_charge_e": 0.81, "largest_move_of_a_sheet_atom_A": 0.34, "cell_moment_muB": {"r²SCAN+rVV10": 3.0, "HSE06+rVV10": 3.0, "rev-vdW-DF2": 3.0, "RPBE": 3.0}, "highest_filled_and_lowest_empty_level_from_the_upper_vacuum_eV": {"r²SCAN+rVV10": [-5.96, -5.21], "HSE06+rVV10": [-6.28, -4.99]}, "energy_of_bending_the_sheet_alone_eV": 2.35}, "path": {"about": "From above to below, in r²SCAN+rVV10, without the finer mesh. Energies count from the landing from above, and the images' include the smearing's entropy.", "steps": [{"minimum_eV": 0.0, "height_A": 2.96, "nearest_neighbours_A": {"S": [2.41, 2.41, 2.42], "Mo": [2.97]}}, {"hop": "not climbed, as it looked far lower than the highest"}, {"minimum_eV": 0.12, "height_A": 2.98, "nearest_neighbours_A": {"S": [2.42, 2.42, 2.42]}}, {"hop": "climbed", "top_eV": 3.5, "images_height_A": [2.98, 2.32, 1.65, 0.97, 0.25, -0.01], "images_eV": [0.12, 0.52, 1.68, 3.05, 3.5, 3.5], "images_cell_moment_muB": [1.0, 1.0, 1.0, 1.0, 3.0, 3.0]}, {"minimum_eV": 3.5, "height_A": -0.01, "nearest_neighbours_A": {"Mo": [2.25, 2.25, 2.25], "S": [2.4, 2.4, 2.4, 2.4, 2.4, 2.4]}}, {"hop": "a copy of another by symmetry", "top_eV": 3.5, "images_height_A": [0.01, -0.25, -0.97, -1.65, -2.32, -2.98], "images_eV": [3.5, 3.5, 3.05, 1.68, 0.52, 0.12], "images_cell_moment_muB": [3.0, 3.0, 1.0, 1.0, 1.0, 1.0]}, {"minimum_eV": 0.12, "height_A": -2.98, "nearest_neighbours_A": {"S": [2.42, 2.42, 2.42]}}, {"hop": "not climbed, as it looked far lower than the highest"}, {"minimum_eV": 0.0, "height_A": -2.96, "nearest_neighbours_A": {"S": [2.41, 2.41, 2.42], "Mo": [2.97]}}]}, "structures": {"about": "Cartesian positions in Å, from r²SCAN+rVV10, of the guest and of 24 of the sheet's atoms about its way.", "cell": [[14.847, 8.572, 0.0], [-14.847, 8.572, 0.0], [0.0, 0.0, 17.0]], "empty": ["Mo 3.30 1.90 0.00", "Mo 0.00 1.90 0.00", "S 1.65 0.95 1.52", "S 1.65 0.95 -1.52", "S 0.00 3.81 1.52", "S 0.00 3.81 -1.52", "S 3.30 3.81 -1.52", "Mo -3.30 -3.81 0.00", "S -1.65 -4.76 1.52", "S -1.65 -4.76 -1.52", "Mo 0.00 -3.81 0.00", "Mo -1.65 -0.95 0.00", "S 0.00 -1.90 1.52", "S 0.00 -1.90 -1.52", "Mo 1.65 -0.95 0.00", "S 3.30 -1.91 1.52", "S 3.30 -1.91 -1.52", "Mo -4.95 -0.95 0.00", "S -3.30 -1.90 1.52", "S -3.30 -1.90 -1.52", "S -4.95 0.95 -1.52", "Mo -3.30 1.91 0.00", "S -1.65 0.95 1.52", "S -1.65 0.95 -1.52"], "landing_from_above": ["Li 1.65 -0.95 2.97", "Mo 3.32 1.91 0.01", "Mo -0.02 1.91 0.01", "S 1.65 0.97 1.52", "S 1.65 0.96 -1.50", "S -0.01 3.82 1.52", "S -0.01 3.81 -1.51", "S 3.31 3.81 -1.51", "Mo -3.30 -3.81 0.00", "S -1.65 -4.77 1.52", "S -1.65 -4.77 -1.52", "Mo 0.00 -3.83 0.01", "Mo -1.67 -0.94 0.01", "S -0.02 -1.92 1.52", "S -0.01 -1.91 -1.50", "Mo 1.65 -0.95 0.00", "S 3.32 -1.92 1.52", "S 3.31 -1.91 -1.50", "Mo -4.96 -0.95 0.00", "S -3.31 -1.90 1.51", "S -3.30 -1.90 -1.51", "S -4.95 0.96 -1.52", "Mo -3.31 1.91 0.00", "S -1.67 0.96 1.52", "S -1.66 0.96 -1.51"], "top_of_the_path": ["Li 0.00 0.00 0.28", "Mo 3.32 1.92 0.01", "Mo 0.00 2.25 0.02", "S 1.68 0.97 1.51", "S 1.63 0.94 -1.42", "S 0.00 4.02 1.58", "S 0.00 3.99 -1.57", "S 3.29 3.82 -1.52", "Mo -3.37 -3.85 0.00", "S -1.67 -4.77 1.51", "S -1.66 -4.76 -1.52", "Mo 0.00 -3.84 0.01", "Mo -1.95 -1.12 0.02", "S 0.00 -1.94 1.51", "S 0.00 -1.88 -1.42", "Mo 1.95 -1.12 0.02", "S 3.48 -2.01 1.58", "S 3.46 -2.00 -1.57", "Mo -5.02 -0.99 0.00", "S -3.48 -2.01 1.58", "S -3.46 -2.00 -1.57", "S -4.95 0.94 -1.52", "Mo -3.32 1.92 0.01", "S -1.68 0.97 1.51", "S -1.63 0.94 -1.42"]}, "run_times": ["relaxation with r²SCAN+rVV10 in our DFT code (3 atoms): 6 s on 8 vCPUs (AMD EPYC).", "starting structures, relaxed by the learned potential PET-MAD-S 1.6 (81 atoms): 59 s on 4 vCPUs (AMD EPYC).", "r²SCAN+rVV10 relaxations in our DFT code, with searches for lower electronic states, 7 runs (81 to 82 atoms): 165 to 1,499 s each on 16 vCPUs (AMD EPYC, Intel Xeon).", "a search for resting places and paths, by the learned potential PET-MAD-S 1.6 (82 atoms): 521 s on 8 vCPUs (AMD EPYC).", "r²SCAN+rVV10 climbing elastic band in our DFT code, with a search for lower electronic states at its top (82 atoms): 735 s on 16 vCPUs (AMD EPYC).", "single points in our DFT code, with searches for lower electronic states, by r²SCAN+rVV10, rev-vdW-DF2, RPBE, 5 runs (1 to 82 atoms): 48 to 2,711 s each on 16 vCPUs (AMD EPYC, AMD EPYC 9755, Intel Xeon).", "HSE06+rVV10 single point in our DFT code, started from r²SCAN+rVV10's, with searches for lower electronic states, 2 runs (82 atoms): 35 to 54 s each on one H100.", "single points in our DFT code, with searches for lower electronic states, by r²SCAN+rVV10 (81 atoms): 582 s on 16 vCPUs (Intel Xeon).", "HSE06+rVV10 single point in our DFT code, started from r²SCAN+rVV10's, with searches for lower electronic states, 2 runs (1 to 81 atoms): 12 to 32 s each on one H200.", "r²SCAN+rVV10 relaxation of the solid metal in our DFT code (1 atoms): 15 s on 8 vCPUs (AMD EPYC)."]}